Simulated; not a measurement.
{"formula": "Au4GaSn", "space_group": "Cmc2_1", "property": "optical response and colour of a metal", "method": {"name": "r²SCAN", "program": "dft", "known_error": "In our tests on 21 metals, its reflectance near 633 nm missed the measured one by 4 percentage points in the median, but by 19 to 28 in copper, TiN and AuAl₂, and in an earlier test by 38 in VN."}, "notes": ["The spectrum is that of independent particles, without local fields or spin–orbit coupling. The free electrons' damping isn't calculated, but taken as 0.1 eV. The transitions between bands are smeared by 0.1 eV, and their lifetimes, which would smooth peaks and dips, are left out.", "A reflectance is a flat surface's at normal incidence, and the colour is that of its mirror reflection in daylight. They and ε are means over polarisations. The film is free-standing and has that mean ε, and the sunlight is AM1.5G. The sphere is far smaller than the wavelength, and a value for a range is a mean over photon energy.", "r²SCAN puts the filled d bands of Au too high, so any transitions from them begin too low, in a true metal by some tenths of an eV.", "The lowest plasmon is taken as the first energy at which ε₁ rises through zero with an ε₂ under 2, or under 5 if that zero is sharp. The strongest peak of energy loss can lie far higher. Over 8 eV ε₁ often grazes zero, so the plasmon can be many eV wide, and another zero could have counted. Its energy hasn't been tested against measurement."], "values": {"unscreened_plasma_energy_of_free_electrons_eV": 5.76, "least_unscreened_plasma_energy_over_polarisations_eV": 5.47, "polarisation_of_plasmon_and_onset": "none, as they are those of the mean ε", "lowest_plasmon_eV": 10.77, "interband_onset_eV": null, "reflectance_percent": {"450 nm": 74, "550 nm": 78, "633 nm": 79, "650 nm": 80}, "permittivity_at_633_nm": {"ε1": -24, "ε2": 18}, "interband_ε2": {"0.5 eV": 147, "0.75 eV": 100, "1 eV": 69, "1.25 eV": 45, "1.5 eV": 31, "2 eV": 17, "3 eV": 6.9, "5 eV": 4.9}, "plasmonic_quality_−ε1/ε2_at_633_nm": 1.3, "colour_CIELAB": {"L*": 91, "a*": -1, "b*": 3, "C*": 3}, "sunlight_absorbed_by_an_opaque_piece_percent": 21, "daylight_through_a_10_nm_film_percent": 22, "width_of_hyperbolic_range_eV": 0.0, "absorption_of_a_small_sphere_in_water_um2_per_um3": {"400 to 700 nm": 14, "700 to 1350 nm": 2.0}, "mean_interband_ε2_from_800_to_2500_nm": 73}, "structure": {"cell": {"a": 3.54, "b": 20.244, "c": 6.516}, "sites": [["Au", "4a", 0, 0.0655, 0], ["Au", "4a", 0, 0.1837, 0.4146], ["Au", "4a", 0, 0.3231, 0.57], ["Au", "4a", 0, 0.387, 0.1761], ["Ga", "4a", 0, 0.2181, 0.8031], ["Sn", "4a", 0, 0.4647, 0.8276]], "relaxed_in": "r²SCAN", "starting_structure": "a calculated one, made by putting other elements into a structure from the Materials Project or the Crystallography Open Database and relaxing it with the learned potential PET-OMat"}, "ground_state": {"method": "r²SCAN", "program": "dft", "energy_above_hull_meV_per_atom": 53, "magnetic_order": "none"}, "notes_on_the_results": {"notes": ["The free electrons' plasma energy is 5.76 eV (5.5 along a, 5.8 along b and 6.0 along c). With the transitions between bands, the lowest plasmon lies at 10.77 eV, where the mean ε₁ rises through zero and ε₂, with the free electrons' part, is 1.8.", "The mean ε₂ of the transitions between bands is already over 1 at 0.3 eV, the lowest energy that is looked at, so no onset is given. A clear window, in which it stays under 1 just above the plasmon, is looked for only where the plasmon lies under 5 eV.", "At 633 nm, depending on the polarisation, it reflects 78% along a, 82% along b and 79% along c, a contrast of 4 points.", "The absorption of a small sphere of it in water has no strong, clear peak between 0.5 and 5 eV, but rises to 101 μm² per μm³ by 5 eV. The sphere's plasmon needs ε₁ near −3.5 and a small ε₂."]}, "run_times": {"this_property": ["r²SCAN single point with independent-particle optics (12 atoms, 288 k-points, 174 bands, k·p interpolation between the k-points): 5.0 min on 4 vCPUs (Intel Xeon)."]}}